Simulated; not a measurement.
{"formula": "Y3RhIr2Sn3", "space_group": "P-62m", "property": "Bader charges", "method": {"name": "r²SCAN, with Bader's analysis of the density", "program": "our DFT code", "known_error": "In our tests on over 100 crystals, our DFT code's and VASP's mean charges of an element differed by 0.01 e in the median, and by about 0.3 e at most, in perchlorates, where our DFT code's match a calculation with all the electrons."}, "notes": ["A Bader charge is not an oxidation state: in a salt it's usually smaller, and in an alloy it also counts how the atoms share the space.", "Our own script averages the atoms' charges, and gives any maximum of the density on a bond between two like atoms of a non-metal or metalloid to those atoms.", "Electrons between the atoms, as in an electride, count as an atom's unless the density has a maximum there.", "The values leave out spin–orbit coupling."], "structure": {"cell": {"a": 7.536, "c": 3.838}, "sites": [["Y", "3f", 0.4073, 0, 0], ["Rh", "1a", 0, 0, 0], ["Ir", "2d", "1/3", "2/3", 0.5], ["Sn", "3g", 0.7392, 0, 0.5]], "relaxed_in": "r²SCAN", "starting_structure": "a calculated one from the Open Quantum Materials Database"}, "values": {"mean_charges_e": {"Y": 1.7, "Rh": -1.22, "Ir": -1.86, "Sn": -0.06}, "mean_basin_volumes_Å3": {"Y": 14.7, "Rh": 21.4, "Ir": 27.8, "Sn": 22.5}}, "ground_state": {"method": "r²SCAN", "program": "our DFT code", "energy_above_hull_meV_per_atom": 0, "magnetic_order": "none"}, "run_times": {"this_property": ["Our DFT code, r²SCAN single point with Bader charges (9 atoms, 637 k-points): 39 s on 4 vCPUs (AMD EPYC)."]}}